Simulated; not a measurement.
{"step": "CHCHCHCHCC* → CCHCHCHCC* + H*", "face": "Cu(111)", "about": "Part of a network of reactions for the thermal atomic layer deposition of Cu on itself. The slab was cut from the crystal at rev-vdW-DF2's lattice (a = 3.608 Å), and is 6.2 Å thick, with its lowest 50% of atoms held. In rev-vdW-DF2's tests of this slab with Cl, CO and an adatom, a finer k-mesh than the energies' moved an energy of adsorption by up to 0.02 eV (1.4%), a wider cell (where the site was the same) by 0.03 eV (2.2%), and more held layers by 0.04 eV (3.0%), where the percentages are of those energies' mean size.", "method": "Plane-wave PAW DFT in our DFT code. rev-vdW-DF2 made the structures and vibrations, from starts that learned potentials proposed, and r²SCAN+rVV10, optB88-vdW and RPBE are single points on those structures. optB88-vdW is close kin to rev-vdW-DF2, so their agreement shows little, and RPBE has no dispersion, so it binds large fragments too weakly. A star marks what is adsorbed. Each fragment is alone in its cell on a clean face, where a film that grows is crowded and rough. Energies are electronic, with no zero-point energy unless they say so. The slab is Cu64, with its lowest 32 atoms held, in a cell of 0.90 nm² by 25 Å, with a dipole correction. Its k-mesh is 2×2 shifted for structures and 4×4 shifted for energies, which are extrapolated from a Gaussian smearing of 0.2 eV. Each energy had a search for lower electronic states. rev-vdW-DF2's also tested for a magnet, and the other methods have spin only where it found one. Wavenumbers are with the slab held still, so by the reduced mass the stretch of a bond to one of its atoms is too low, by up to about half where that atom is much the lighter. Reactants and products are each at their lowest found, and apart, from runs that aren't among those timed here. Atoms count as bonded within 1.22 times the sum of their covalent radii plus 0.1 Å, and hollows of different stacking aren't told apart.", "search": "The learned potential PET-MAD began 18 scans and 40 guesses with the bonds half made, and refined the lowest, which it also tried at 24 other places. Another learned potential climbed from 32 copies of the lowest tops. DFT tried 3 of the lowest paths, and a lower one may exist. Moves between sites and conformers are taken to be faster than the step. One calculator jumped between all these structures, which is the likely cause of any warning on its trajectory's energy.", "known_errors": ["Against 15 barriers of small molecules on Ru, Rh, Ir and NiAl, derived from measurements (three are those of functionals that match molecular beams, one of them RPBE), the mean absolute error was 0.41 eV (46% of the mean size) in rev-vdW-DF2, 0.50 (55%) in r²SCAN+rVV10, 0.35 (39%) in optB88-vdW and 0.16 (18%) in RPBE. On average rev-vdW-DF2 put the 7 from the gas 0.56 eV (77%) too low, the 5 splittings on the surface 0.29 eV (31%) too low and the 3 recombinations 0.28 eV (22%) too high. In rev-vdW-DF2, 29 differences between them of over 0.2 eV (0.87 on average) were 58% off, and 86% had the right sign. So rev-vdW-DF2 missed our pass mark (0.2 eV and 25%, with differences under 50% off and 85% right in sign). RPBE met it. Trends between faces are barely tested. No measured case had a halogen, a precursor or a large ligand, or was on Mo or a silicide.", "A random 162 steps were searched again on PET-MAD alone, about three times as hard and from another seed. In rev-vdW-DF2 its top was over 0.1 eV lower (about 14% of a typical barrier) in 24, and that much higher in 11. Only 10 of the lower ones were converged saddles that lead to the products, and those were at most 0.5 eV lower.", "As a test of the program alone, VASP made r²SCAN+rVV10 single points on the same structures for 1099 steps of smaller fragments without spin. Its barriers differed from our DFT code's by a mean 0.004 eV (0.6% of their mean size), and by at most 0.03."], "outcome": "The top is a saddle that was converged on DFT's forces, with a negative curvature along its mode. DFT relaxations from its two sides gave the structures before and after it. Those could stop at 0.05 eV/Å, so either may be a shelf and no true minimum.", "top_above_the_reactants_eV": {"rev-vdW-DF2": 0.83, "r²SCAN+rVV10": 0.84, "optB88-vdW": 0.89, "RPBE": 0.78, "range": "0.11 eV, 13% of their mean size (0.06 eV without RPBE)"}, "reaction_energy_eV": {"rev-vdW-DF2": 0.15, "r²SCAN+rVV10": 0.08, "optB88-vdW": 0.2, "RPBE": 0.13, "range": "0.12 eV, 86% of their mean size (0.12 eV without RPBE)", "signs": "agree"}, "rates": {"about": "By transition-state theory, at kT/h over the highest in free energy of the top and the two sides, with no tunnelling, diffusion or count of equivalent paths. Where two fragments meet, a constant is per site, and is to be multiplied by both coverages. The adsorbate's atoms vibrate harmonically on a rigid slab, with imaginary modes and those under 50 cm⁻¹ raised to that, which understates the entropy of what is loosely bound.", "°C": [200, 300, 400], "forward": {"rev-vdW-DF2_zero_point_change_to_the_top_eV": -0.14, "rev-vdW-DF2_prefactor_over_the_top_at_300_°C_per_s": "6.9e+12", "log10_rate_constant_per_s": {"rev-vdW-DF2": [5.5, 6.8, 7.8], "r²SCAN+rVV10": [5.4, 6.7, 7.7], "optB88-vdW": [4.9, 6.3, 7.3], "RPBE": [6.0, 7.2, 8.1], "range": [1.1, 0.9, 0.8], "range_without_RPBE": [0.6, 0.5, 0.5]}}, "backward": {"rev-vdW-DF2_zero_point_change_to_the_top_eV": -0.02, "rev-vdW-DF2_prefactor_over_the_top_at_300_°C_per_s": "8.7e+12", "log10_rate_constant_per_s": {"rev-vdW-DF2": [6.0, 7.2, 8.1], "r²SCAN+rVV10": [5.1, 6.5, 7.5], "optB88-vdW": [5.8, 7.1, 8.0], "RPBE": [6.2, 7.4, 8.3], "range": [1.1, 0.9, 0.8], "range_without_RPBE": [0.9, 0.7, 0.6]}}}, "in_rev-vdW-DF2": {"apart": {"CHCHCHCHCC*": "C to 3 Cu (×2)", "CCHCHCHCC*": "C to 3 Cu (×2); C to 1 Cu", "H*": "H to 3 Cu"}, "along_the_path": {"before": {"eV_against_the_top_on_the_structures_mesh": -0.58, "parting_C9–H10_Å": 1.12, "bonded": "C to 3 Cu (×2); C to 2 Cu"}, "top": {"eV_against_the_top_on_the_structures_mesh": 0.0, "parting_C9–H10_Å": 1.7, "bonded": "C to 3 Cu (×2); C to 1 Cu; H to 2 Cu"}, "after": {"eV_against_the_top_on_the_structures_mesh": -0.38, "parting_C9–H10_Å": 2.61, "bonded": "C to 3 Cu (×2); C to 1 Cu; H to 3 Cu"}}, "at_the_top": {"bonds_to_the_slab_Å": {"C1–Cu(s)": [1.94, 1.97, 2.09], "C2–Cu(s)": [2.16], "C9–Cu(s)": [1.96, 1.98, 2.05], "H10–Cu(s)": [1.65, 1.76]}, "own_bonds_Å": {"C1–C2": 1.28, "C2–C3": 1.38, "C3–C5": 1.39, "C5–C7": 1.42, "C7–C9": 1.39}, "bader_charge_e": -1.04, "bader_charges_e": {"C1": -0.34, "C2": -0.32, "C3": 0.06, "C5": 0.01, "C7": 0.01, "C9": -0.47}, "work_function_eV": {"clean": 5.02, "with_it": 4.17}, "d_band_centre_of_the_bonded_atoms_when_clean_eV": -2.44, "largest_move_of_a_slab_atom_Å": 0.47, "wavenumbers_cm-1": "891i 64 134 142 225 268 298 304 344 363 401 497 533 698 787 809 835 924 940 1056 1185 1231 1321 1363 1400 1500 1799 3022 3045 3083", "structure_Å": "C1 0.00 0.00 1.40; C2 0.83 0.28 2.34; C3 1.48 0.39 3.55; H4 1.00 -0.08 4.41; C5 2.66 1.09 3.76; H6 3.04 1.12 4.78; C7 3.38 1.83 2.79; H8 4.18 2.46 3.19; C9 3.14 1.87 1.43; H10 3.93 3.33 1.08; Cu(s) -1.14 0.85 0.07; Cu(s) 0.17 -1.41 0.03; Cu(s) 1.60 0.94 0.43; Cu(s) 4.06 0.77 0.06; Cu(s) 2.69 3.15 0.01; Cu(s) 5.30 3.06 0.00"}}, "run_times": ["a search for a fragment's poses with the learned potential PET-MAD (74 atoms): 643 s on 16 vCPUs (AMD EPYC).", "a search for a step's saddles with the learned potential PET-MAD (74 atoms): 699 s on 16 vCPUs (Intel Xeon).", "rev-vdW-DF2 search for a saddle and its ends in our DFT code, with the learned potential PET-MAD choosing the steps (74 atoms): 895 s on 16 vCPUs (AMD EPYC).", "rev-vdW-DF2 relaxation of a slab in our DFT code (64 atoms): 33 s on 16 vCPUs (AMD EPYC).", "rev-vdW-DF2 single point on a slab in our DFT code, with a search for lower electronic states, 3 runs (64 to 74 atoms): 22 to 590 s each on 16 vCPUs (AMD EPYC, Intel Xeon).", "r²SCAN+rVV10 single point on a slab in our DFT code, with a search for lower electronic states, 2 runs (64 to 74 atoms): 210 to 448 s each on 16 vCPUs (AMD EPYC, Intel Xeon).", "optB88-vdW single point on a slab in our DFT code, with a search for lower electronic states, 2 runs (64 to 74 atoms): 73 to 133 s each on 16 vCPUs (Intel Xeon).", "RPBE single point on a slab in our DFT code, with a search for lower electronic states, 2 runs (64 to 74 atoms): 50 to 158 s each on 16 vCPUs (AMD EPYC, Intel Xeon).", "searches for saddles and their ends with a learned potential, and not DFT (74 atoms): 26 s on one shared H100.", "rev-vdW-DF2 force constants of an adsorbate by finite differences in our DFT code, 2 runs (74 atoms): 676 to 1,139 s each on 16 vCPUs (AMD EPYC, Intel Xeon)."]}